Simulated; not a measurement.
{"formula": "Rb3Au2TlSb2", "space_group": "Pm", "property": "Mössbauer parameters", "of": {"nucleus": "121Sb"}, "method": {"name": "r²SCAN+rVV10", "program": "dft", "known_error": "In our tests its isomer shifts missed 16 measured ones by 0.5 mm/s on average, and its quadrupole couplings missed 83 measured ones of various elements, three of them Sb's, by 10% in the median."}, "notes": ["The parameters are for atoms at rest. Velocities are for the γ ray of 37.13 keV. The coupling is eQVzz, for the ground level's tabulated quadrupole moment Q of −543 mb (Stone, IAEA, INDC(NDS)-0833, 2021). A site's number counts its element's sites in the structure's order.", "The isomer shift is against InSb, from the density at the nucleus by a straight line that is fitted to the measured shifts of 16 sites. In our tests that line put InSb itself at +0.47 mm/s, and not at zero. How well it ranks similar crystals hasn't been tested.", "Spin–orbit coupling is left out, which can move the gradients at and beside Au, Tl and Sb. In our tests it moved some heavy elements' by next to nothing, and Bi's in Bi₂Se₃ by over half.", "Where the asymmetry is near 1, the signs and Vzz's axis say little.", "The remaining notes are on the crystal's structure and ground state.", "Without spin–orbit coupling, a narrow gap in r²SCAN+rVV10 of a compound of Sb, Te, Hg or Tl can be too wide as well as too narrow."], "caution": "Some of these results are doubtful; see the notes after them.", "values": {"sites": {"Sb1": {"isomer_shift_mm_per_s": 0.5, "quadrupole_coupling_mm_per_s": 7.1, "Vzz_1e21_V_per_m2": 16.2, "asymmetry": 0.98}, "Sb2": {"isomer_shift_mm_per_s": 0.25, "quadrupole_coupling_mm_per_s": -3.86, "Vzz_1e21_V_per_m2": 8.81, "asymmetry": 0.2, "Vzz_axis": "at 48° to its shortest bond (to Au)"}}, "mean_isomer_shift_mm_per_s": 0.38}, "structure": {"cell": {"a": 6.277, "b": 6.764, "c": 6.924, "beta": 110.29}, "sites": [["Rb", "1a", 0, 0, 0], ["Rb", "1a", 0.3733, 0, 0.6933], ["Rb", "1b", 0.0443, 0.5, 0.3027], ["Au", "2c", 0.5138, 0.2663, 0.1763], ["Tl", "1b", 0.6845, 0.5, 0.6156], ["Sb", "1a", 0.7734, 0, 0.4279], ["Sb", "1b", 0.269, 0.5, 0.8694]], "relaxed_in": "r²SCAN+rVV10", "starting_structure": "a calculated one from the Open Quantum Materials Database"}, "ground_state": {"method": "r²SCAN+rVV10", "program": "dft", "energy_above_hull_meV_per_atom": 42, "magnetic_order": "none"}, "notes_on_the_results": {"notes": ["At Sb1 the asymmetry is so near 1 that the quadrupole coupling and Vzz have no sign.", "By Löwdin's projections, Sb1's valence shell holds 1.73 s and 4.16 p electrons, of which the p orbital along the axis of Vzz holds 1.56 electrons, and the two across it 1.30 each on average; Sb2's valence shell holds 1.72 s and 4.05 p electrons, of which the p orbital along the axis of Vzz holds 1.25 electrons, and the two across it 1.40 each on average. These counts move charge from anions to cations, so they compare only between sites with like neighbours, and to about 0.03 electron. In our tests such counts followed large changes of a gradient, but not always those of about 10%. In a few test crystals an s electron was worth about −19 mm/s of shift, and a p electron +1."]}, "run_times": {"this_property": ["r²SCAN+rVV10 single point with electric field gradients (8 atoms, 150 k-points): 48 s on 4 vCPUs (Intel Xeon).", "r²SCAN+rVV10 single point (8 atoms, 150 k-points): 60 s on 4 vCPUs (Intel Xeon).", "Together these used 7.2 vCPU-minutes."]}}